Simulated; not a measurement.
{"series": "Loss of a proton from M(III) with 2 × catecholate, at a net charge of −1", "what_changes": "the element M", "about": "These values are gathered from the members' own records, and the series may have further members that aren't given here. A pair of members is compared in the methods that have both. The methods disagree on it if two put it in opposite orders, each by more than any stated margin, and it's otherwise too close to tell if one is within that margin. Signs are counted likewise. A percentage is null where the mean size is within the margin. Agreement between methods doesn't show that they're right.", "quantities": [{"quantity": "pKa, with 12 outer waters", "methods_and_checks": ["Single points in def2-TZVPD and SMD water, with any CCSD(T) in a local approximation (DLPNO) and near its basis limit, on B3LYP-D4's structures and vibrations of the lowest forms that a learned potential proposed, at 25 °C. Any CCSD(T) has ωB97M-V's outer waters. All methods share their arrangements, which scatter by about 6 kJ/mol a solute, so small differences between members may be chance. Against 183 pKa values of complexes and oxoacids that were measured, or follow from measured constants, ωB97M-V's values with 12 outer waters were 1.6 powers of ten off on average (26% of their mean size), with a mean error of −0.3. The other methods' average misses were: PBE0-D3(BJ) 2.2, r²SCAN-D4 2.6, CCSD(T) 2.1 (on 81). Between like-charged cases that differ only in the ion or the ligand, the 1548 changes were off by 55% of their measured mean size, and 90% of the 1221 of a power of ten or more had the right sign. Within one oxidation state, the 563 changes were off by 80% of their measured mean size, and 85% of the 362 of a power of ten or more had the right sign. The check of ωB97M-V, whose marks were 2 powers of ten, 50% and 85%, was missed. "], "members": [{"member": "Ru", "note": "[Ru(C₆H₄O₂)₂(H₂O)₂]⁻ ⇌ [Ru(C₆H₄O₂)₂(OH)(H₂O)]²⁻ + H⁺.", "ωB97M-V": 8.7, "PBE0-D3(BJ)": 7.7, "r²SCAN-D4": 6.5}, {"member": "Ce", "note": "[Ce(C₆H₄O₂)₂(H₂O)₄]⁻ ⇌ [Ce(C₆H₄O₂)₂(OH)(H₂O)]²⁻ + 2 H₂O + H⁺.", "ωB97M-V": 14.6, "PBE0-D3(BJ)": 9.6, "r²SCAN-D4": 11.1}], "agreement": {"margin": 0.5, "all methods": {"on_each_member's_sign": {"agree": 2, "disagree": 0}, "on_each_pair's_order": {"agree": 1, "disagree": 0}}, "PBE0-D3(BJ) against ωB97M-V": {"on_each_member's_sign": {"agree": 2, "disagree": 0}, "on_each_pair's_order": {"agree": 1, "disagree": 0}, "mean_difference": -3.0, "mean_absolute_difference_as_percent_of_the_mean_size": 25.8, "mean_absolute_difference_in_changes_between_members_as_percent_of_their_mean_size": 67.8}, "r²SCAN-D4 against ωB97M-V": {"on_each_member's_sign": {"agree": 2, "disagree": 0}, "on_each_pair's_order": {"agree": 1, "disagree": 0}, "mean_difference": -2.85, "mean_absolute_difference_as_percent_of_the_mean_size": 24.5, "mean_absolute_difference_in_changes_between_members_as_percent_of_their_mean_size": 22.0}}}, {"quantity": "pKa, with no outer waters", "methods_and_checks": ["Single points in def2-TZVPD and SMD water, with any CCSD(T) in a local approximation (DLPNO) and near its basis limit, on B3LYP-D4's structures and vibrations of the lowest forms that a learned potential proposed, at 25 °C. Each species' form was chosen by ωB97M-V, allowing for outer waters, and so needn't be its lowest without them, or in another method. Against 184 pKa values of complexes and oxoacids that were measured, or follow from measured constants, ωB97M-V's values with no outer waters were 3.7 powers of ten off on average (61% of their mean size), with a mean error of −1.6. The other methods' average misses were: PBE0-D3(BJ) 3.7, r²SCAN-D4 3.6, LC-ωPBE-D3(BJ) 3.8, CCSD(T) 4.3 (on 98). Between like-charged cases that differ only in the ion or the ligand, the 1583 changes were off by 91% of their measured mean size, and 87% of the 1256 of a power of ten or more had the right sign. Within one oxidation state, the 564 changes were off by 118% of their measured mean size, and 85% of the 363 of a power of ten or more had the right sign. The check of ωB97M-V, whose marks were 2 powers of ten, 50% and 85%, was missed. "], "members": [{"member": "Ru", "note": "[Ru(C₆H₄O₂)₂(H₂O)₂]⁻ ⇌ [Ru(C₆H₄O₂)₂(OH)(H₂O)]²⁻ + H⁺.", "ωB97M-V": 9.9, "PBE0-D3(BJ)": 12.3, "r²SCAN-D4": 10.8, "LC-ωPBE-D3(BJ)": 12.5}, {"member": "Ce", "note": "[Ce(C₆H₄O₂)₂(H₂O)₄]⁻ ⇌ [Ce(C₆H₄O₂)₂(OH)(H₂O)]²⁻ + 2 H₂O + H⁺.", "ωB97M-V": 11.5, "PBE0-D3(BJ)": 12.8, "r²SCAN-D4": 12.9, "LC-ωPBE-D3(BJ)": 12.8}], "agreement": {"margin": 0.5, "all methods": {"on_each_member's_sign": {"agree": 2, "disagree": 0}, "on_each_pair's_order": {"agree": 0, "disagree": 0, "too_close_to_tell": 1}}, "PBE0-D3(BJ) against ωB97M-V": {"on_each_member's_sign": {"agree": 2, "disagree": 0}, "on_each_pair's_order": {"agree": 0, "disagree": 0, "too_close_to_tell": 1}, "mean_difference": 1.85, "mean_absolute_difference_as_percent_of_the_mean_size": 17.3, "mean_absolute_difference_in_changes_between_members_as_percent_of_their_mean_size": 68.8}, "r²SCAN-D4 against ωB97M-V": {"on_each_member's_sign": {"agree": 2, "disagree": 0}, "on_each_pair's_order": {"agree": 1, "disagree": 0}, "mean_difference": 1.15, "mean_absolute_difference_as_percent_of_the_mean_size": 10.7, "mean_absolute_difference_in_changes_between_members_as_percent_of_their_mean_size": 31.3}, "LC-ωPBE-D3(BJ) against ωB97M-V": {"on_each_member's_sign": {"agree": 2, "disagree": 0}, "on_each_pair's_order": {"agree": 0, "disagree": 0, "too_close_to_tell": 1}, "mean_difference": 1.95, "mean_absolute_difference_as_percent_of_the_mean_size": 18.2, "mean_absolute_difference_in_changes_between_members_as_percent_of_their_mean_size": 81.2}}}]}